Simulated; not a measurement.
{"material": "amorphous Ge₂₆As₁₇Sb₁₃Se₄₄", "nominal_atomic_percent": {"As": 17.0, "Ge": 26.0, "Sb": 13.0, "Se": 44.0}, "how_its_cells_were_made": "A learned potential (a NEP) cooled 6 melts of about 100 atoms (starting temperature 1200 K) at 0.7 K/ps, under 0.3 GPa, and another, PET-MAD, annealed them. VASP, in r²SCAN+rVV10 without spin, then relaxed each glass's atoms and volume at 0 K. The melts were cooled under a load, which was chosen to bring six trial glasses near their measured densities. So fast a quench leaves more disorder than a real glass has, and the composition may really crystallise or unmix.", "cell": "Number 1 of 6. One cell's values scatter about the glass's.", "atoms_in_the_cell": {"As": 17, "Ge": 26, "Sb": 13, "Se": 44}, "structure": {"method": "A learned potential's quench, last relaxed in r²SCAN+rVV10 by our DFT code.", "cubic_cell_side_angstrom": 14.267, "positions_angstrom": {"As": [[1.41, 12.69, 4.67], [4.86, 3.52, 13.09], [3.52, 11.07, 1.53], [5.63, 3.07, 10.07], [4.67, 2.46, 1.04], [3.73, 13.46, 1.15], [6.14, 3.96, 2.35], [4.97, 7.42, 0.83], [5.34, 7.19, 11.47], [8.14, 5.8, 4.25], [7.36, 4.73, 0.29], [7.39, 7.17, 0.69], [10.27, 7.17, 9.82], [10.36, 5.26, 3.36], [0.73, 13.38, 14.21], [7.75, 0.57, 1.49], [0.53, 6.55, 6.17]], "Ge": [[5.8, 13.74, 2.61], [1.81, 13.58, 12.05], [12.69, 7.03, 10.34], [3.64, 11.06, 7.44], [7.3, 8.26, 12.71], [5.82, 9.87, 1.4], [2.75, 14.22, 3.3], [0.05, 6.22, 8.55], [10.19, 0.18, 8.17], [10.47, 12.17, 9.61], [2.78, 10.84, 3.88], [12.93, 0.39, 12.04], [10.14, 13.36, 4.41], [8.83, 2.28, 2.97], [8.91, 12.85, 2.34], [4.34, 5.91, 13.32], [11.03, 7.39, 2.41], [10.24, 13.05, 13.4], [4.96, 4.23, 6.9], [9.28, 7.73, 5.37], [8.44, 3.5, 5.19], [7.82, 3.08, 8.67], [10.54, 8.84, 8.07], [2.41, 3.15, 1.6], [11.92, 2.34, 5.43], [6.25, 5.4, 10.07]], "Sb": [[2.81, 7.8, 6.56], [13.4, 7.06, 13.66], [13.58, 12.89, 2.96], [13.68, 8.65, 4.97], [9.67, 9.09, 11.65], [1.13, 10.83, 0.03], [9.8, 3.99, 1.12], [4.79, 12.3, 10.29], [2.53, 2.89, 11.91], [4.61, 6.06, 3.17], [2.79, 8.14, 10.91], [9.18, 1.57, 11.87], [0.68, 2.94, 6.62]], "Se": [[3.36, 4.59, 5.29], [3.84, 0.58, 12.05], [11.07, 1.23, 3.42], [4.74, 0.54, 4.46], [6.12, 6.14, 7.73], [13.63, 8.79, 11.7], [1.55, 9.93, 7.5], [2.08, 6.31, 12.66], [0.49, 0.3, 10.36], [4.7, 10.76, 5.32], [11.35, 1.54, 10.45], [6.43, 10.44, 13.33], [8.55, 10.67, 9.95], [2.29, 5.46, 2.1], [1.28, 1.82, 3.26], [10.17, 3.19, 6.82], [8.64, 13.69, 6.11], [12.8, 5.23, 11.91], [2.0, 8.59, 3.91], [13.38, 4.09, 4.84], [9.77, 9.09, 3.44], [10.82, 7.39, 0.06], [0.98, 2.76, 13.99], [3.85, 2.88, 8.49], [12.0, 10.67, 8.36], [11.83, 12.21, 11.78], [13.34, 7.18, 2.85], [12.04, 12.07, 4.92], [8.39, 9.16, 7.04], [7.01, 11.67, 3.16], [6.59, 2.51, 6.37], [11.42, 7.25, 6.38], [8.01, 0.71, 9.31], [13.72, 10.51, 1.99], [2.49, 6.32, 9.07], [13.33, 0.85, 6.59], [5.06, 9.97, 9.01], [8.25, 5.03, 11.14], [13.77, 3.93, 8.76], [8.21, 13.41, 12.31], [2.57, 11.43, 11.35], [10.77, 0.94, 14.16], [10.23, 11.5, 0.91], [3.7, 13.3, 8.14]]}}, "density": {"method": "The volume that VASP's r²SCAN+rVV10 gave after the learned potential's quench.", "known_error": "It was about 4% under the measured density in 32 chalcogenide glasses and films.", "g_per_cm3": 4.7}, "thermal_conductivity": {"method": "Calculated by the harmonic theory of Allen and Feldman, in r²SCAN+rVV10 without spin, by our plane-wave PAW DFT code. That relaxed the cell's atoms again at its volume, to 0.003 eV/Å, and found its force constants by perturbation theory, at 300 eV and Γ. They were interpolated to 4×4×4 wavevectors, with the long-ranged forces of the Born charges. A mode's diffusivity sums its couplings to the others by the heat flux, and we gave that sum's delta function a Gaussian's standard deviation of 0.41 meV, which is four spacings of the lower half of the modes. The modes have Bose–Einstein statistics, and the structure is frozen at every temperature. Anharmonicity, the long free paths of sound waves, any electrons' heat and a film's interfaces are left out.", "known_error": "It usually reads low, and it failed its check on changes. For about 35 chalcogenide glasses and films at room temperature, it gave a median of about 0.75 of the measured value, and 0.6 to 1.15 for eight in ten. Most bulk selenides read about 0.7, as did Ge₂Sb₂Te₅, the best-measured film, while one laboratory's films and two Te-rich glasses mostly read high. It followed the changes among bulk Ge–Ga–Se glasses, but among like tellurides it did worse than assuming none. Other temperatures are unchecked, and many such glasses soften or crystallise below 600 K.", "at_300_k_w_per_m_k": 0.16, "along_x_y_and_z_at_300_k_w_per_m_k": [0.146, 0.148, 0.187], "by_temperature_w_per_m_k": {"100 K": 0.143, "150 K": 0.153, "200 K": 0.157, "250 K": 0.159, "300 K": 0.16, "400 K": 0.162, "500 K": 0.162, "600 K": 0.162}}, "dielectric_response": {"method": "Perturbation theory in r²SCAN+rVV10 by our DFT code, on one shifted k-point, with the ions' part from the harmonic modes at Γ. One soft mode can dominate that part in a cell.", "known_error": "These weren't checked against measurements, and defect levels in a quenched cell's gap can inflate them. In 99 chalcogenide cells the electronic constant was a median 6% above that of a method in VASP, and the static one 9%. In this cell, the program warned that the k-points may be too few for this response.", "electronic_dielectric_constant": 9.99, "static_dielectric_constant": 20.8, "mean_born_charges_e": {"As": -0.47, "Ge": 2.18, "Sb": 2.46, "Se": -1.83}}, "run_times": ["r²SCAN+rVV10 relaxation, perturbation theory with a field and Allen–Feldman sums in our DFT code (100 atoms): 1,146 s on 16 vCPUs (AMD EPYC)."]}